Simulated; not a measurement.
{"fragment": "NiI2", "formula": "NiI2", "face": "NiAl(100)", "about": "Part of a network of reactions for the thermal atomic layer deposition of NiAl on itself. The slab was cut from the crystal at rev-vdW-DF2's lattice (a = 2.881 Å), and is 8.6 Å thick, with its lowest 57% of atoms held and Al outermost. In rev-vdW-DF2 its surface energy is 26% above that of the lowest face that was tried, (110), at chemical potentials midway between those of the film's equilibria with its two neighbouring solids. In rev-vdW-DF2's tests of this slab with Cl, CO and an adatom, a finer k-mesh than the energies' moved an energy of adsorption by up to 0.02 eV (1.4%), a wider cell (where the site was the same) by 0.007 eV (0.4%), and more held layers by 0.03 eV (1.9%), where the percentages are of those energies' mean size.", "method": "Plane-wave PAW DFT. rev-vdW-DF2 made the structures and vibrations, from starts that learned potentials proposed, and r²SCAN+rVV10, optB88-vdW and RPBE are single points on those structures. optB88-vdW is close kin to rev-vdW-DF2, so their agreement shows little, and RPBE has no dispersion, so it binds large fragments too weakly. A star marks what is adsorbed. Each fragment is alone in its cell on a clean face, where a film that grows is crowded and rough. Energies are electronic, with no zero-point energy unless they say so. The slab is Al48Ni36, with its lowest 48 atoms held, in a cell of 1.00 nm² by 25 Å, with a dipole correction. Its k-mesh is 2×2 shifted for structures and 3×3 shifted for energies, which are extrapolated from a Gaussian smearing of 0.2 eV. Each energy had a search for lower electronic states. rev-vdW-DF2's also tested for a magnet, and the other methods have spin only where it found one. Free molecules and solids were relaxed in rev-vdW-DF2 too, in cells and meshes of their own, and each method has one cutoff for them and the slab. Atoms count as bonded within 1.22 times the sum of their covalent radii plus 0.1 Å, and hollows of different stacking aren't told apart. Wavenumbers are with the slab held still, so by the reduced mass the stretch of a bond to one of its atoms is too low, by up to about half where that atom is much the lighter.", "search": "The learned potential PET-MAD relaxed 112 starts, which were made by docking it at random sites. It then tried 64 changes to the lowest. Another learned potential relaxed 144 more starts. DFT relaxed 2 of the proposed structures.", "known_errors": ["Against 9 binding energies of H, O and small molecules on Ru, Rh and Ir, derived from measurements, the mean absolute error was 0.33 eV (29% of the mean size) in rev-vdW-DF2, 0.49 (43%) in r²SCAN+rVV10, 0.33 (29%) in optB88-vdW and 0.29 (25%) in RPBE. In rev-vdW-DF2, all of them were too strong. RPBE's error is mostly that of NH₃ and two alkanes, which it binds too weakly or not at all. In rev-vdW-DF2, 7 differences between them of over 0.2 eV (0.61 on average) were 25% off, and 100% had the right sign. So rev-vdW-DF2 missed our pass mark (0.2 eV and 25%, with differences under 50% off and 85% right in sign). Trends between faces are barely tested. No measured case had a halogen, a precursor or a large ligand, or was on Mo or a compound.", "In all 26 whole reactions that were checked against tabulated enthalpies (of metal halides, carbonyls and RuO₄), all four methods put the way from the gaseous precursor to the film too far uphill, by a mean 1.6 to 1.9 eV a molecule (47% to 57% of the mean size). Their spread doesn't show this error, and how it's shared among the steps is unknown.", "A random 75 early fragments were searched again, about three times as hard and from another seed. In rev-vdW-DF2 that found a state over 0.1 eV lower (3% of a mean formation energy) in 6 of them, by at most 0.8 eV. The larger ones among them had had about 50 to 65 starts on PET-MAD, where later ones have 112."], "adsorption_energy_eV": {"reaction": "NiI2(g) → NiI2*", "unpaired_electrons_in_the_gas": 2, "rev-vdW-DF2": -5.5, "r²SCAN+rVV10": -5.37, "optB88-vdW": -5.47, "RPBE": -4.28, "range": "1.22 eV, 24% of their mean size (0.13 eV without RPBE)", "signs": "agree"}, "formation_energy_eV": {"reaction": "Ni(solid) + 2 HI(g) → NiI2* + H2(g)", "rev-vdW-DF2": -4.61, "r²SCAN+rVV10": -4.79, "optB88-vdW": -4.73, "RPBE": -3.89, "range": "0.90 eV, 20% of their mean size (0.18 eV without RPBE)", "signs": "agree"}, "desorption": {"about": "Whole, by detailed balance with an ideal gas, assuming that every collision sticks with no barrier, on 15 sites a nm². It may react sooner. The adsorbate's atoms vibrate harmonically on a rigid slab, with imaginary modes and those under 50 cm⁻¹ raised to that, which understates the entropy of what is loosely bound.", "°C": [200, 300, 400], "rev-vdW-DF2_zero_point_change_on_adsorbing_eV": 0.02, "free_energy_of_adsorption_at_10_Pa_eV": {"rev-vdW-DF2": [-4.13, -3.86, -3.59], "r²SCAN+rVV10": [-4.01, -3.73, -3.46], "optB88-vdW": [-4.1, -3.83, -3.56], "RPBE": [-2.92, -2.65, -2.38]}, "log10_rate_constant_per_s": {"rev-vdW-DF2": [-40.4, -30.3, -23.3], "r²SCAN+rVV10": [-39.0, -29.2, -22.3], "optB88-vdW": [-40.0, -30.1, -23.1], "RPBE": [-27.5, -19.7, -14.2], "range": [12.9, 10.6, 9.1], "range_without_RPBE": [1.4, 1.1, 1.0]}}, "in_rev-vdW-DF2": {"bonded": "Ni to 4 Al and 1 Ni; I to 1 Al (×2)", "bonds_to_the_slab_Å": {"Ni1–Al(s)": [2.39, 2.39, 2.4, 2.4], "Ni1–Ni(s)": [2.67], "I2–Al(s)": [2.71], "I3–Al(s)": [2.71]}, "own_bonds_Å": {"Ni1–I2": 2.6, "Ni1–I3": 2.6}, "bader_charge_e": -2.34, "bader_charges_e": {"Ni1": -1.27, "I2": -0.54, "I3": -0.54}, "work_function_eV": {"clean": 4.22, "with_it": 4.66}, "d_band_centre_of_the_bonded_atoms_when_clean_eV": -1.98, "largest_move_of_a_slab_atom_Å": 0.09, "wavenumbers_cm-1": "19 22 47 66 97 109 163 200 204", "structure_Å": "Ni1 0.00 0.00 1.27; I2 2.10 0.39 2.75; I3 -2.10 -0.38 2.76; Ni(s) 0.00 0.00 -1.40; Al(s) 2.01 0.40 0.05; Al(s) -2.01 -0.40 0.05; Al(s) 0.41 -2.01 0.02; Al(s) -0.41 2.01 0.02"}, "run_times": ["a search for a fragment's poses with the learned potential PET-MAD (87 atoms): 414 s on 16 vCPUs (Intel Xeon).", "relaxations with a learned potential, and not DFT (87 atoms): 18 s on one shared H100.", "rev-vdW-DF2 relaxation of a slab, 3 runs (84 to 87 atoms): 53 to 284 s each on 16 vCPUs (Intel Xeon).", "rev-vdW-DF2 single point on a slab, with a search for lower electronic states, 3 runs (84 to 87 atoms): 25 to 516 s each on 16 vCPUs (AMD EPYC, Intel Xeon).", "r²SCAN+rVV10 single point on a slab, with a search for lower electronic states, 2 runs (84 to 87 atoms): 214 to 245 s each on 16 vCPUs (Intel Xeon).", "optB88-vdW single point on a slab, with a search for lower electronic states, 2 runs (84 to 87 atoms): 36 to 37 s each on 16 vCPUs (AMD EPYC).", "RPBE single point on a slab, with a search for lower electronic states, 2 runs (84 to 87 atoms): 35 to 58 s each on 16 vCPUs (AMD EPYC, Intel Xeon).", "rev-vdW-DF2 force constants of an adsorbate by finite differences in the DFT code (87 atoms): 252 s on 16 vCPUs (AMD EPYC)."]}